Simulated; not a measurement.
{"formula": "GeSeS", "space_group": "P2_1/c", "property": "phonon spectrum", "method": {"name": "harmonic phonons by finite displacements in r²SCAN+rVV10", "program": "The DFT code for the forces and phonopy 4.13 for the interpolation, with our own scripts for the force constants and sums", "known_error": "In our tests of r²SCAN on insulators without moments, the highest optical frequency at Γ, without any longitudinal shift, was typically 1.3% from the measured one (91 crystals) and the entropy at 298 K 1.2% (62), with nine in ten within about 6 and 4%, but one soft polar mode was 30% too low."}, "notes": ["The force constants are from frozen waves at 8 distinct wavevectors, on a superlattice that is at least 11 Å across.", "The LO–TO splitting is from Born charges and ε∞ found by perturbation theory with r²SCAN.", "The optical frequencies at Γ are without the shift of the longitudinal modes.", "The sums over the modes are given whether or not the crystal survives to each temperature, and leave out anharmonicity and thermal expansion.", "An instability between the calculated wavevectors could be missed, as could a weak one to a uniform strain.", "The Debye temperature is that of a Debye spectrum with the same mean frequency, and can lie far from the usual one, which rests on the sound waves.", "The dispersion's lines are in the reciprocal axes of the conventional cell, and run from Γ up to the wave that doubles the primitive cell. A point with * is interpolated, which is least sure for the lowest branches, and can make a real mode imaginary. At ζ = 0 the longitudinal modes have their shift for that direction.", "Wavevectors q are in the reciprocal axes of the conventional cell.", "The remaining notes are on the crystal's structure and ground state.", "The gap in r²SCAN+rVV10 is typically 20 to 30% too narrow, by our tests."], "caution": "Some of these results are doubtful; see the notes after them.", "structure": {"cell": {"a": 6.207, "b": 8.434, "c": 5.989, "beta": 99.86}, "sites": [["Ge", "4e", 0.1269, 0.1388, 0.1275], ["Se", "4e", 0.2529, 0.6076, 0.5073], ["S", "4e", 0.2533, 0.1385, 0.4985]], "relaxed_in": "r²SCAN+rVV10", "starting_structure": "a calculated one, made by putting other elements into a structure from the Materials Project or the Crystallography Open Database and relaxing it with the learned potential PET-OMat"}, "values": {"has_imaginary_modes": false, "highest_frequency_cm-1": 405, "optical_frequencies_at_gamma_cm-1": [55, 62, 64, 76, 77, 77, 82, 90, 119, 126, 132, 142, 146, 151, 157, 175, 189, 223, 230, 241, 241, 252, 262, 300, 308, 366, 367, 370, 372, 380, 393, 396, 400], "highest_longitudinal_frequency_at_gamma_cm-1": 405, "frequencies_at_zone_boundary_cm-1": {"q = (1/2, 0, 0)": [18, 31, 46, 49, 64, 70, 70, 79, 81, 82, 94, 119, 126, 133, 140, 144, 146, 159, 177, 182, 223, 232, 239, 240, 252, 262, 302, 309, 367, 369, 373, 380, 381, 392, 396, 397], "q = (0, 1/2, 0)": [32, 32, 39, 39, 53, 53, 72, 72, 80, 80, 110, 110, 132, 132, 144, 144, 149, 149, 182, 182, 233, 233, 241, 241, 256, 256, 304, 304, 366, 366, 376, 376, 396, 396, 400, 400], "q = (0, 0, 1/2)": [35, 35, 60, 60, 65, 65, 73, 73, 84, 84, 120, 120, 134, 134, 137, 137, 150, 150, 166, 166, 228, 228, 240, 240, 258, 258, 303, 303, 365, 365, 390, 390, 394, 394, 399, 399], "q = (1/2, 1/2, 0)": [39, 39, 44, 44, 57, 57, 72, 72, 81, 81, 112, 112, 130, 130, 142, 142, 151, 151, 180, 180, 229, 229, 239, 239, 258, 258, 305, 305, 367, 367, 374, 374, 393, 393, 396, 396], "q = (0, 1/2, 1/2)": [40, 40, 52, 52, 65, 65, 76, 76, 85, 85, 115, 115, 135, 135, 139, 139, 149, 149, 166, 166, 228, 228, 240, 240, 258, 258, 302, 302, 367, 367, 386, 386, 396, 396, 397, 397], "q = (1/2, 1/2, 1/2)": [44, 44, 58, 58, 59, 59, 71, 71, 84, 84, 114, 114, 135, 135, 142, 142, 148, 148, 167, 167, 227, 227, 239, 239, 260, 260, 308, 308, 366, 366, 387, 387, 392, 392, 395, 395], "q = (1/2, 0, 1/2)": [48, 48, 57, 57, 66, 66, 73, 73, 82, 82, 119, 119, 132, 132, 137, 137, 151, 151, 168, 168, 228, 228, 239, 239, 259, 259, 309, 309, 366, 366, 388, 388, 391, 391, 397, 397]}, "dispersion_cm-1": {"(ζ, 0, 0)": {"ζ = 0": [0, 0, 0, 55, 62, 64, 76, 77, 77, 82, 90, 120, 126, 132, 144, 146, 151, 157, 175, 189, 223, 232, 241, 241, 252, 262, 300, 310, 366, 368, 370, 381, 381, 393, 396, 400], "ζ = 1/4*": [12, 21, 33, 51, 64, 67, 72, 77, 81, 82, 92, 120, 125, 133, 141, 147, 147, 158, 175, 186, 223, 231, 240, 240, 252, 262, 301, 309, 367, 368, 371, 380, 381, 393, 397, 398], "ζ = 1/2": [18, 31, 46, 49, 64, 70, 70, 79, 81, 82, 94, 119, 126, 133, 140, 144, 146, 159, 177, 182, 223, 232, 239, 240, 252, 262, 302, 309, 367, 369, 373, 380, 381, 392, 396, 397]}, "(0, ζ, 0)": {"ζ = 0": [0, 0, 0, 55, 62, 64, 76, 77, 77, 82, 90, 119, 129, 132, 142, 146, 151, 157, 175, 189, 230, 236, 241, 241, 252, 262, 301, 308, 366, 367, 372, 381, 393, 395, 400, 400], "ζ = 1/4*": [17, 22, 24, 47, 60, 63, 72, 72, 79, 83, 98, 117, 130, 132, 142, 147, 150, 153, 178, 187, 231, 235, 241, 241, 253, 260, 302, 306, 366, 367, 373, 379, 394, 395, 400, 400], "ζ = 1/2": [32, 32, 39, 39, 53, 53, 72, 72, 80, 80, 110, 110, 132, 132, 144, 144, 149, 149, 182, 182, 233, 233, 241, 241, 256, 256, 304, 304, 366, 366, 376, 376, 396, 396, 400, 400]}, "(0, 0, ζ)": {"ζ = 0": [0, 0, 0, 55, 62, 64, 76, 77, 78, 82, 90, 121, 126, 132, 146, 146, 151, 157, 175, 189, 223, 231, 241, 241, 252, 262, 300, 308, 366, 370, 372, 381, 393, 396, 400, 405], "ζ = 1/4*": [16, 33, 49, 52, 65, 66, 70, 77, 80, 89, 101, 120, 121, 139, 139, 146, 149, 160, 163, 181, 225, 230, 240, 240, 254, 261, 301, 306, 366, 367, 378, 386, 393, 398, 400, 402], "ζ = 1/2": [35, 35, 60, 60, 65, 65, 73, 73, 84, 84, 120, 120, 134, 134, 137, 137, 150, 150, 166, 166, 228, 228, 240, 240, 258, 258, 303, 303, 365, 365, 390, 390, 394, 394, 399, 399]}}, "density_of_states": {"bin_width_cm-1": 25, "percent_of_modes": [1, 7, 13, 7, 6, 13, 6, 2, 0, 11, 6, 0, 6, 0, 6, 16, 0]}, "mean_frequency_cm-1": 199, "mean_frequency_by_element_cm-1": {"Ge": 206, "Se": 141, "S": 250}, "debye_temperature_of_the_mean_frequency_K": 382, "widest_gap_cm-1": 54, "branch_groups": [{"branches": 20, "range_cm-1": [0, 189], "kinetic_energy_percent": {"Se": 40, "Ge": 31, "S": 29}}, {"branches": 4, "range_cm-1": [223, 241], "kinetic_energy_percent": {"Se": 47, "Ge": 44}}, {"branches": 2, "range_cm-1": [252, 263], "kinetic_energy_percent": {"Se": 57, "Ge": 22, "S": 21}}, {"branches": 2, "range_cm-1": [300, 311], "kinetic_energy_percent": {"Ge": 56, "Se": 41}}, {"branches": 8, "range_cm-1": [365, 405], "kinetic_energy_percent": {"S": 68, "Ge": 31}}], "zero_point_energy_meV_per_atom": 37.0, "vibrational_free_energy_meV_per_atom": {"50 K": 36, "100 K": 31, "200 K": 12, "298 K": -18, "600 K": -150, "1000 K": -385}, "vibrational_entropy_J_per_K_mol_atoms": {"50 K": 5.1, "100 K": 12.6, "200 K": 24.6, "298 K": 33.2, "600 K": 49.8, "1000 K": 62.3}, "isochoric_heat_capacity_J_per_K_mol_atoms": {"50 K": 7.7, "100 K": 14.1, "200 K": 20.4, "298 K": 22.6, "600 K": 24.3, "1000 K": 24.7}, "isochoric_specific_heat_at_298_K_J_per_g_K": 0.369, "mean_on_site_force_constant_N_per_m": {"Ge": 243, "Se": 131, "S": 149}, "rms_displacement_along_one_axis_at_298_K_Å": {"Ge": 0.128, "Se": 0.143, "S": 0.141}, "rms_displacement_along_one_axis_at_0_K_Å": {"Ge": 0.045, "Se": 0.05, "S": 0.058}, "rms_displacement_by_axis_at_298_K_Å": {"Ge": {"a": 0.143, "b": 0.128, "c": 0.116}, "Se": {"a": 0.139, "b": 0.138, "c": 0.155}, "S": {"a": 0.167, "b": 0.136, "c": 0.12}}}, "ground_state": {"method": "r²SCAN+rVV10", "program": "dft", "energy_above_hull_meV_per_atom": 7, "magnetic_order": "none"}, "notes_on_the_results": {"notes": ["The zone's boundary is listed only where a wave doubles the cell. The softest mode there has 42% of its kinetic energy on Se, 40% on Ge and 18% on S, and moves the atoms mostly along c.", "The displacements are rough, since they rest on long waves that slide layers, chains or molecules past one another."]}, "run_times": {"this_property": ["r²SCAN+rVV10 single point (12 atoms, 96 k-points): 26 s on 4 vCPUs (AMD EPYC).", "r²SCAN+rVV10 single point, 81 runs: from 13 s (12 atoms, 96 k-points) to 55 s (24 atoms, 48 k-points) on 16 vCPUs, summing to 39 min.", "r²SCAN DFPT permittivity and Born charges with their ground state (12 atoms, 60 k-points, further k-points of its own for the field's response): 31 s on 16 vCPUs (AMD EPYC).", "phonopy, phonon spectrum and thermal properties from given force constants (12 atoms): 3 s on 4 vCPUs (AMD EPYC).", "phonopy, phonon density of states from given force constants (12 atoms): 2 s on 4 vCPUs (AMD EPYC).", "phonopy, phonon dispersion from given force constants (12 atoms): 2 s on 4 vCPUs (AMD EPYC).", "Together these used 11 vCPU-hours."]}}